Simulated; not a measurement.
{"formula": "La2Co3", "space_group": "Immm", "property": "Bader charges", "method": {"name": "r²SCAN, with Bader's analysis of the density", "program": "our DFT code", "known_error": "In our tests on over 100 crystals, our DFT code's and VASP's mean charges of an element differed by 0.01 e in the median, and by about 0.3 e at most, in perchlorates, where our DFT code's match a calculation with all the electrons."}, "notes": ["Sites are numbered by element in the order of the structure's list, and are given only where an element's atoms differ by 0.05 e or more.", "A Bader charge is not an oxidation state: in a salt it's usually smaller, and in an alloy it also counts how the atoms share the space.", "Our own script averages the atoms' charges, and gives any maximum of the density on a bond between two like atoms of a non-metal or metalloid to those atoms.", "Electrons between the atoms, as in an electride, count as an atom's unless the density has a maximum there.", "The remaining notes are on the crystal's structure and ground state.", "r²SCAN puts the magnetic metals Cr, Fe and Co too low in energy beside many of their compounds, so one that has been made can seem unstable, most of all where that element is among its competing phases.", "r²SCAN can give a metal moments that are too large, or that the real one lacks, and can choose the wrong order."], "structure": {"cell": {"a": 4.333, "b": 4.781, "c": 9.59}, "sites": [["La", "4i", 0, 0, 0.3152], ["Co", "2b", 0, 0.5, 0.5], ["Co", "4g", 0, 0.2514, 0]], "relaxed_in": "r²SCAN", "starting_structure": "a calculated one from the Alexandria database"}, "values": {"mean_charges_e": {"La": 1.09, "Co": -0.73}, "charges_of_unlike_sites_e": {"Co1": -0.69, "Co2": -0.75}, "mean_basin_volumes_Å3": {"La": 23.0, "Co": 17.8}}, "ground_state": {"method": "r²SCAN", "program": "our DFT code", "energy_above_hull_meV_per_atom": 38, "magnetic_order": "antiferromagnetic"}, "run_times": {"this_property": ["Our DFT code, r²SCAN single point with Bader charges (10 atoms, 448 k-points, spin-polarised): 30 s on 16 vCPUs (Intel Xeon)."]}}